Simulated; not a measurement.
{"formula": "GaAl2N3", "space_group": "Cc", "property": "point defect", "of": {"defect": "Ga on Al's site", "site": ["Al", "4a", 0, 0.2512, 0.4998]}, "method": {"name": "HSE06 supercell at one k-point, with the atoms held where r²SCAN left them after a search in PBEsol, and corrected for its size", "program": "VASP 6.6.1, with our DFT code for the band gap and the permittivities, and pydefect 0.10.1 for the correction"}, "notes": ["VASP then ran HSE06 on one of the defect's structures and on the perfect cell, with the atoms held. Those are the states that were stable in r²SCAN or might become so, and the hybrid hasn't tested any other charge. The valence-band top is the perfect cell's highest level, moved by r²SCAN's step from its k-point to the true top, and the gap of 4.6 eV is HSE06's by our DFT code.", "An electron that might trap itself beside it wasn't sought. Only the nearest neighbours are listed, so longer bonds may be left out.", "The remaining notes are on the crystal's structure and ground state.", "The gap in r²SCAN is typically 20 to 30% too narrow, by our tests."], "caution": "Some of these results are doubtful; see the notes after them.", "structure": {"cell": {"a": 5.403, "b": 9.359, "c": 5.404, "beta": 109.48}, "sites": [["Ga", "4a", 0, 0.0844, 0], ["Al", "4a", 0, 0.2512, 0.4998], ["Al", "4a", 0.4993, 0.0831, 0.4998], ["N", "4a", 0.3692, 0.4123, 0.118], ["N", "4a", 0.3716, 0.245, 0.6281], ["N", "4a", 0.3837, 0.083, 0.1286]], "relaxed_in": "r²SCAN", "starting_structure": "a calculated one from the Alexandria database"}, "values": {"host_band_gap_eV": 4.57, "stable_charges": [0], "transition_levels": []}, "ground_state": {"method": "r²SCAN", "program": "our DFT code", "energy_above_hull_meV_per_atom": 18, "magnetic_order": "none"}, "notes_on_the_results": {"notes": ["Charges from +2 to −2 were calculated, in a supercell of 96 atoms whose images lie 10.8 Å apart. There, at one mean-value k-point, away from Γ, VASP relaxed 17 defect structures with PBEsol, and then, with r²SCAN, the best at each charge that the defect held. A relaxation stops, often at its first step in the second functional, once it is predicted to gain under 4 meV more in the first or 8 meV in the second, and that gain is counted. One that runs out of steps may have up to 50 meV left. The size correction (after Kumagai and Oba) uses a static permittivity of 8.5 to 8.6 by axis. Of two sites it is on the one that is lowest at a charge of 0, by 0.01 eV in PBEsol. Its other charges were started only there, and on another site its levels may differ.", "The defect is neutral at every Fermi level, with no level found in the gap. No positive state was found to be stable in the gap. No negative state was found to be stable in the gap.", "Counting from the valence-band top, the study from r²SCAN's energies, in the same gap, has no level in the gap.", "At a charge of 0, it has 4 N at 1.94 Å, where Al had 4 N at 1.89 Å.", "HSE06 often makes so wide a gap too narrow, by a few tenths of an eV or, in the widest, by over 2 eV, so levels may lie further from one edge or both than is given, and one just inside the true gap may be missed.", "The remaining notes are on the crystal's structure and ground state.", "Another structure of this formula, one from the Materials Project in space group Cm, lies 12 meV per atom below the crystal."], "on_the_method": {"known_error": "This sort of defect wasn't checked systematically, but donors' levels deeper than 0.1 eV were 0.3 eV from measured ones on average, and anion vacancies' 0.5 eV."}}, "run_times": {"this_property": ["Our DFT code, r²SCAN single point (12 atoms, 80 k-points): 8 s on 4 vCPUs (AMD EPYC).", "Our DFT code, HSE06 single point with band energies (12 atoms, 36 k-points, bands at 1 k-point): 21 s on 16 vCPUs (AMD EPYC).", "Our DFT code, r²SCAN single point with band energies (12 atoms, 135 k-points, bands at 4 k-points): 12 s on 4 vCPUs (AMD EPYC).", "Our DFT code, r²SCAN DFPT Γ-point phonons, permittivity and Born charges with their ground state (12 atoms, 80 k-points, further k-points of its own for the field's response): 26 s on 16 vCPUs (AMD EPYC).", "pydefect, finite-size charge corrections, 16 runs: 2 to 3 s each on 4 vCPUs (AMD EPYC), summing to 38 s.", "Its runs, timed or not, include those on the perfect crystal, and the semilocal search for the defect's structures."]}}